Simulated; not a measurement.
{"formula": "Ba3Fe3TaSi2O14", "space_group": "P321", "property": "piezoelectric response", "method": {"name": "r²SCAN+U (U = 2.5 eV on Fe), from the Berry phases and stresses of strained cells, the Born charges and the vibrations at Γ, at 0 K, with those charges from Berry phases, and with the electronic permittivity in HSE06, in its magnetic order and averaged over that order's domains", "program": "dft", "known_error": "In our tests of r²SCAN on three crystals like wurtzite, d₃₃ was 2 to 20% from the measured one, and a soft crystal's coefficients, or those whose electrons' and atoms' parts largely cancel, can be much further off; none of those tests was on a magnet."}, "notes": ["Perturbation theory here doesn't take r²SCAN with spin, so the electronic permittivity, on which k² and g rest in part, is HSE06's. In our tests HSE06's electronic permittivity was 5% below the measured one in MnO, and 7 to 25% below PBEsol+U's in four oxides.", "The coefficients are the independent ones of one structural domain, in Voigt's notation, with x along a and y in the plane of a and b. e is for a held strain, and d for a free crystal.", "The values leave out spin–orbit coupling.", "The remaining notes are on the crystal's structure and ground state.", "In our tests on oxides, the gap in r²SCAN with a U missed measured ones by 0.5 eV on average, and was about as often too wide as too narrow.", "r²SCAN+U can choose the wrong magnetic order, or give one to a crystal that really has none."], "caution": "The crystal's structure or ground state is in some doubt; see the notes after the results.", "structure": {"cell": {"a": 8.58, "c": 5.248}, "sites": [["Ba", "3e", 0.4321, 0, 0], ["Fe", "3f", 0.7477, 0, 0.5], ["Ta", "1a", 0, 0, 0], ["Si", "2d", "1/3", "2/3", 0.5231], ["O", "2d", "1/3", "2/3", 0.2187], ["O", "6g", 0.101, 0.2158, 0.2233], ["O", "6g", 0.177, 0.7017, 0.6473]], "relaxed_in": "r²SCAN+U (U = 2.5 eV on Fe)", "starting_structure": "a calculated one from the Materials Project"}, "values": {"largest_longitudinal_e_C_per_m2": 0.44, "largest_longitudinal_d_pC_per_N": 6.8, "largest_shear_d_pC_per_N": 13.6, "size_of_hydrostatic_d_pC_per_N": 0.0, "largest_longitudinal_g_mV_m_per_N": 61.2, "largest_thickness_coupling_k2_percent": 1.4, "largest_shear_thickness_coupling_k2_percent": 5.3, "largest_clamped_film_e31f_C_per_m2": 0.66, "largest_harvesting_figure_GPa": 4.1, "e_C_per_m2": {"e11": -0.44, "e14": 0.01}, "d_pC_per_N": {"d11": -6.8, "d14": 2.2}, "elastic_constants_GPa": {"C11": 131, "C12": 63.6, "C13": 72.8, "C33": 165, "C44": 49.7, "C14": 6.9}}, "ground_state": {"method": "r²SCAN+U", "program": "dft", "energy_above_hull_meV_per_atom": 0, "magnetic_order": "ferrimagnetic", "kind_of_order_is_decided_in_this_method": false}, "notes_on_the_results": {"notes": ["The longitudinal e is largest in size along a, at −0.44 C/m². Of that, +0.08 comes from the electrons with the atoms held, and −0.52 from the atoms' shifts.", "A plate's most nearly longitudinal thickness vibration has a coupling k² of up to 1.4%, with the plate's normal along a. Along it, the static permittivity with the cell held is 11.8, and the stiffness against stretching is 131 GPa. A shear thickness vibration's k² is up to 5.3%, with the normal along (x, y, z) = (0.00, −1.00, 0.08). Its motion is along (x, y, z) = (1.00, 0.00, 0.00), with an e of 0.44 C/m² in size and a stiffness at zero field of 32.7 GPa. The static permittivity along that normal is 11.8.", "In a film that its substrate holds in the plane, the transverse coefficient e₃₁,f, which is the charge on its faces for a stretch in the plane, is up to 0.66 C/m² in size, with the film's normal along a. With that normal, e₃₁,f is +0.66 C/m² for a stretch along (x, y, z) = (0.00, 1.00, 0.09), against +0.24 for one across that. Of the +0.66, −0.13 comes from the electrons with the atoms held, and +0.79 from the atoms' shifts. The harvesting figure e₃₁,f²/ε is up to 4.1 GPa, with the normal along a, where the film's relative permittivity is 12.0.", "In size, the largest longitudinal d is 6.8 pC/N, along a. The largest voltage coefficient g of a plate with electrodes on its faces, which is d over the free crystal's permittivity, both along its normal, is 61.2 mV m/N, along a. The largest shear coefficient of any cut is 13.6 pC/N in size, with the field along (x, y, z) = (0.00, −1.00, 0.08), and the shear in a plane that contains the field. The crystal isn't polar, so an equal pressure on all sides gives no polarisation.", "For comparison, the crystal was relaxed again and calculated wholly in PBEsol, with a U of 3.5 eV on Fe. Its volume there is 1.5% smaller. That gives a largest longitudinal e of 0.45 C/m² and d of 7.1 pC/N. That relaxation, and any run in PBEsol with phonons or Berry phases, count in this record's times, but not in its values.", "The remaining notes are on the crystal's structure and ground state.", "The magnetic order is undecided, since most of the net moment is that of Fe spins, alone or in chains or layers, on which the other spins' couplings largely cancel, and no order was obtained that differs only in that these alternate.", "A non-collinear magnetic order, of which none was calculated, is likely to be lower."]}, "run_times": {"this_property": ["r²SCAN+U finite-difference Γ-point phonons with their ground state (23 atoms, 36 k-points, spin-polarised): 28 min on 16 vCPUs (AMD EPYC).", "r²SCAN+U single point with Berry-phase polarisation, 79 runs (23 atoms, 45 k-points, spin-polarised): 59 s to 1.8 min each on 16 vCPUs (AMD EPYC), summing to 2.0 h.", "HSE06 single point (23 atoms, 9 k-points, spin-polarised): 36 s on 16 vCPUs (AMD EPYC).", "HSE06 DFPT permittivity and Born charges with their ground state (23 atoms, 9 k-points, spin-polarised): 6.3 min on 32 vCPUs (AMD EPYC).", "PBEsol+U single point (23 atoms, 36 k-points, spin-polarised): 39 s on 4 vCPUs (AMD EPYC).", "PBEsol+U single point (23 atoms, 120 k-points, spin-polarised): 29 s on 16 vCPUs (AMD EPYC).", "PBEsol+U relaxation (23 atoms, 36 k-points, spin-polarised, 8 steps): 29 s on 16 vCPUs (AMD EPYC).", "PBEsol+U single point with band energies, 3 runs (23 atoms, 120 k-points, spin-polarised): from 29 s (bands at 15 k-points) to 59 s (bands at 79 k-points) on 16 vCPUs (AMD EPYC), summing to 2.0 min.", "PBEsol+U DFPT Γ-point phonons, permittivity and Born charges with their ground state (23 atoms, 48 k-points, 360-point k-mesh for the field's response in a reduced basis, spin-polarised): 29 min on 32 vCPUs (AMD EPYC).", "PBEsol+U single point with Berry-phase polarisation, 5 runs (23 atoms, 45 k-points, spin-polarised): 2.7 to 2.8 min each on 4 vCPUs (AMD EPYC), summing to 14 min.", "PBEsol+U single point with Berry-phase polarisation, 4 runs (23 atoms, 45 k-points, spin-polarised): 64 to 74 s each on 16 vCPUs (AMD EPYC), summing to 4.7 min.", "Together these used 60 vCPU-hours."]}}